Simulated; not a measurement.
{"formula": "ZnF2", "space_group": "P4_2/mnm", "property": "point defect", "of": {"defect": "Sc on Zn's site"}, "method": {"name": "HSE06 supercell at one k-point, with the atoms held where r²SCAN left them after a search in PBEsol, and corrected for its size", "program": "VASP 6.6.1, with our DFT code for the band gap and the permittivities, and pydefect 0.10.1 for the correction", "known_error": "Twenty donors' levels were 0.13 eV from measured ones on average, but the eight deeper than 0.1 eV were 0.3 off and the worst 1.2."}, "notes": ["Charges from +1 to −1 were calculated, in a supercell of 78 atoms whose images lie 9.9 Å apart. There, at one mean-value k-point, away from Γ, VASP relaxed ten defect structures with PBEsol, and then, with r²SCAN, the best at each charge that the defect held. A relaxation stops, often at its first step in the second functional, once it is predicted to gain under 4 meV more in the first or 8 meV in the second, and that gain is counted. One that runs out of steps may have up to 50 meV left. The size correction (after Kumagai and Oba) uses a static permittivity of 6.4 to 8.1 by axis.", "Only the nearest neighbours are listed, so longer bonds may be left out.", "The remaining notes are on the crystal's structure and ground state.", "The gap of a halide in r²SCAN is typically 25 to 35% too narrow, by our tests."], "caution": "Some of these results are doubtful; see the notes after them.", "values": {"host_band_gap_eV": 6.15, "stable_charges": [1, 0], "further_charges_may_be_stable": true, "transition_levels": [{"charges": "+1/0", "above_valence_band_eV": null, "below_conduction_band_eV": null}]}, "structure": {"cell": {"a": 4.703, "c": 3.127}, "sites": [["Zn", "2a", 0, 0, 0], ["F", "4f", 0.3032, 0.3032, 0]], "relaxed_in": "r²SCAN", "starting_structure": "a measured one from the Crystallography Open Database"}, "ground_state": {"method": "r²SCAN", "program": "our DFT code", "energy_above_hull_meV_per_atom": 0, "magnetic_order": "none"}, "notes_on_the_results": {"notes": ["VASP then ran HSE06 on two of the defect's structures and on the perfect cell, with the atoms held. Those are the states that were stable in r²SCAN or might become so, with any other spin that lay lowest in PBEsol but that neither of the two could hold, and the hybrid hasn't tested any other charge. The valence-band top is the perfect cell's highest level, moved by r²SCAN's step from its k-point to the true top, and the gap of 6.2 eV is HSE06's by our DFT code.", "As the Fermi level rises through the gap, the defect's charge goes from +1 to 0. (+1/0) isn't settled: at a charge of 0, the study in r²SCAN, with self-interaction taken out, traps its electron, and the hybrid binds it less than that study does, and by under 0.6 eV if at all, on a structure from that study. It isn't known whether the defect can turn negative.", "Counting from the valence-band top, the study from r²SCAN's energies, in the same gap, has (+1/0) at 5.29 eV. That study's energy at a charge of 0 isn't plain r²SCAN's, whose self-interaction tends to spread a carrier. The trapped electron's energy is taken from its orbital, as calculated in the same structure without that carrier.", "At a charge of +1, it has 6 F at 2.03 Å, where Zn had 6 F at 2.03 Å.", "With self-interaction taken out, the study in r²SCAN traps an electron 0.87 eV from the conduction-band bottom, at a charge of 0. Methods can differ by half an eV or more on such a carrier, even on one structure.", "Where Sc has a partly filled d or f shell, its levels are less sure, since its structures and spins come from semilocal functionals, and a hybrid too can misplace such a shell. At a charge of −1 the extra electrons spread widely from each of the search's usual starting structures that settled in PBEsol, whose conduction band lies too low. So four distorted starting structures were relaxed again at a k-point where that band lies 0.82 eV higher. None gave a settled structure with those electrons localised in the gap. A DX centre isn't ruled out.", "These further numbers aren't settled. A state at a charge of 0 isn't counted, since a carrier is bound less than in r²SCAN with its self-interaction taken out. If it is counted, then by HSE06's own states, at +1 and 0, (+1/0) lies 0.74 eV inside the conduction band.", "No starting structure put a second electron into the first one's distortion, so a state with two may lie lower than any here, which would deepen its level or add one.", "HSE06 often makes so wide a gap too narrow, by a few tenths of an eV or, in the widest, by over 2 eV, so levels may lie further from one edge or both than is given, and one just inside the true gap may be missed."]}, "run_times": {"this_property": ["Our DFT code, r²SCAN single point (6 atoms, 128 k-points): 5 s on 4 vCPUs (AMD EPYC).", "Our DFT code, HSE06 single point with band energies (6 atoms, 64 k-points, bands at 2 k-points): 11 s on 16 vCPUs (AMD EPYC).", "Our DFT code, r²SCAN single point with band energies (6 atoms, 250 k-points, bands at 4 k-points): 6 s on 4 vCPUs (AMD EPYC).", "Our DFT code, r²SCAN DFPT Γ-point phonons, permittivity and Born charges with their ground state (6 atoms, 128 k-points, further k-points of its own for the field's response): 23 s on 4 vCPUs (AMD EPYC).", "pydefect, finite-size charge corrections, 14 runs: 2 s each on 4 vCPUs (AMD EPYC), summing to 28 s.", "Its runs, timed or not, include those on the perfect crystal, and the semilocal search for the defect's structures."]}}